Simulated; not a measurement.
{"formula": "Sr2NpS4", "space_group": "Pbam", "property": "Mössbauer parameters", "of": {"nucleus": "237Np"}, "method": {"name": "r²SCAN+rVV10", "program": "dft", "known_error": "In our tests its isomer shifts missed 6 measured ones by 6 mm/s on average, of a range of 92."}, "notes": ["The parameters are for atoms at rest. They are calculated with harder PAW data than usual. Velocities are for the γ ray of 59.54 keV. The coupling is eQVzz, for the ground level's tabulated quadrupole moment Q of +3886 mb (Stone, IAEA, INDC(NDS)-0833, 2021).", "The isomer shift is against NpAl₂, from the density at the nucleus by a straight line that is fitted to the measured shifts of 6 sites. So few sites, of which only one is in a metal, make the known error itself unsure. The one of Np(VI) was missed by 16 mm/s when it was left out of the fit. We haven't compared this nucleus's calculated couplings with measured ones.", "Spin–orbit coupling is left out, which can move the gradients at and beside Np. In our tests it moved some heavy elements' by next to nothing, and Bi's in Bi₂Se₃ by over half.", "The gradients are those of the magnetic state, whose order, uneven filling of the orbitals or slight distortion can give a site a gradient or an asymmetry that the structure's symmetry forbids.", "The remaining notes are on the crystal's structure and ground state.", "A partly filled 5f shell has several states in r²SCAN, and a calculation can end in one that is up to 0.1 eV per atom above the lowest, with another gap and another ranking of the magnetic orders.", "The ground state's moments on neptunium are the spins alone, without the orbital moments that spin–orbit coupling brings. The real moments on neptunium, and their order, may be quite different, or they may vanish.", "r²SCAN puts the filled 5f levels of neptunium too high and the empty ones too low, so the real gap may be much wider than r²SCAN's.", "r²SCAN+rVV10 can choose the wrong magnetic order, or give one to a crystal that really has none."], "structure": {"cell": {"a": 7.348, "b": 11.994, "c": 4.198}, "sites": [["Sr", "4g", 0.0837, 0.3172, 0], ["Np", "2b", 0, 0, 0.5], ["S", "4g", 0.2303, 0.0486, 0], ["S", "4h", 0.1337, 0.7958, 0.5]], "relaxed_in": "r²SCAN+rVV10", "starting_structure": "a calculated one from the Alexandria database"}, "values": {"sites": {"Np": {"isomer_shift_mm_per_s": -3, "quadrupole_coupling_mm_per_s": null}}}, "ground_state": {"method": "r²SCAN+rVV10", "program": "dft", "energy_above_hull_meV_per_atom": null, "magnetic_order": "antiferromagnetic"}, "notes_on_the_results": {"notes": ["At Np the calculation gives a quadrupole coupling eQVzz of +38.13 mm/s, from Vzz = +19.5 at 82° to its shortest bond (to S) and η = 0.51, with Vzz in 10²¹ V/m².", "No quadrupole coupling is given as a value, since the f shell may be partly filled, and this calculation can't be relied on for which of its orbitals are filled.", "No hyperfine field is given, since at Np it usually comes mostly from the 5f electrons' orbital moment, which needs spin–orbit coupling.", "The remaining notes are on the crystal's structure and ground state.", "The gap can differ in other magnetic orders that lie close in energy.", "The f electrons can settle in several states here, and a plain start needn't reach the lowest. So after a first relaxation and search of the magnetic orders, the DFT code searched for it, on coarse settings and with no symmetry imposed. The r²SCAN+rVV10 structure and order were then found again, starting from that search's orbitals. A lower state may still exist, as in a larger cell. The crystal isn't compared with competing phases, since their orbitals weren't searched in that way. The ground state wasn't run with spin–orbit coupling."]}, "run_times": {"this_property": ["r²SCAN+rVV10 single point with electric field gradients (14 atoms, 120 k-points, spin-polarised, 800 eV cutoff): 2.3 min on 16 vCPUs (Intel Xeon)."]}}